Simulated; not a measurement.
{"fragment": "H", "formula": "H", "covered_by": "H*, 12 in the cell, or 7.3 a nm²", "face": "tetragonal MoSi₂(112)", "about": "Part of a network of reactions for the thermal atomic layer deposition of MoSi2 on itself. The slab was cut from the crystal at rev-vdW-DF2's lattice (a = 3.215, c = 7.867 Å), and is 8.3 Å thick, with its lowest 57% of atoms held and Si outermost. In rev-vdW-DF2 it had the lowest surface energy of 19 endings of 9 low-index faces that aren't polar, each in its smallest cell, at chemical potentials midway between those of the film's equilibria with its two neighbouring solids. In rev-vdW-DF2's tests of this slab with Cl, CO and an adatom, a finer k-mesh than the energies' moved an energy of adsorption by up to 0.02 eV (1.8%), a wider cell (where the site was the same) by 0.03 eV (2.3%), and more held layers by 0.09 eV (7.4%), where the percentages are of those energies' mean size. Its outer atoms shift off their symmetric places, in patterns that lie within 0.02 eV a cell of one another. The film is taken to be this form of the crystal, though it may grow in another, or be amorphous.", "method": "Plane-wave PAW DFT in our DFT code. rev-vdW-DF2 made the structures and vibrations, from starts that learned potentials proposed, and r²SCAN+rVV10, optB88-vdW and RPBE are single points on those structures. optB88-vdW is close kin to rev-vdW-DF2, so their agreement shows little. RPBE has no dispersion, so it binds large fragments too weakly, to the slab and to each other. A star marks what is adsorbed. Energies are electronic, with no zero-point energy unless they say so. PET-MAD ran with D3 dispersion. The slab is Mo32Si80, with its lowest 64 atoms held, in a cell of 1.65 nm² by 22.5 Å, with a dipole correction. Its k-mesh is 2×2 shifted for structures and 2×2 shifted for energies, which are extrapolated from a Gaussian smearing of 0.2 eV. Each energy had a search for lower electronic states. rev-vdW-DF2's also tested for a magnet, and the other methods have spin only where it found one. In a bond or a structure the slab's atoms are marked (s) and the layer's (l), and z is from the slab's highest atom under the layer alone. Atoms count as bonded within 1.22 times the sum of their covalent radii plus 0.1 Å, and hollows of different stacking aren't told apart. Wavenumbers are with the slab held still, so by the reduced mass the stretch of a bond to one of its atoms is too low, by up to about half where that atom is much the lighter. The layer is held still too, so the stretch of a heavy atom's bond to one of its light atoms can be several times too low. The layer's copies are spectators, and whatever the equation names is added to them. Every structure has that same count, which stay whole on the slab but are arranged anew, and its energy is taken against the layer alone, as its own search arranged it, which needn't be the lowest way. What is added can squeeze the spectators into the rest of a small cell, which can cost more than on a wide face at this coverage. Only a metal atom that is added, bare or in a complex, may bond to spectators, and not if one of its ligands is their like. Any other bond to one counts as another species, and so as another step. Whether such a layer would form, or last at a process's temperature, isn't tested here.", "the_layer_alone_in_rev-vdW-DF2": {"copies_by_their_bonds": {"H to 1 Si": 8, "H to 1 Mo and 1 Si": 4}}, "known_errors": ["Against 9 binding energies of H, O and small molecules on Ru, Rh and Ir, derived from measurements, the mean absolute error was 0.33 eV (29% of the mean size) in rev-vdW-DF2, 0.49 (43%) in r²SCAN+rVV10, 0.33 (29%) in optB88-vdW and 0.29 (25%) in RPBE. In rev-vdW-DF2, all of them were too strong. RPBE's error is mostly that of NH₃ and two alkanes, which it binds too weakly or not at all. In rev-vdW-DF2, 7 differences between them of over 0.2 eV (0.61 on average) were 25% off, and 100% had the right sign. So rev-vdW-DF2 missed our pass mark (0.2 eV and 25%, with differences under 50% off and 85% right in sign). Trends between faces are barely tested. No measured case had a halogen, a precursor or a large ligand, or was on Mo or a compound.", "That check is of clean faces. Among spectators only two values were checked, water's binding among O on Ru and CO's barrier to burning among O on Rh (with 0.44 of a layer, against the measured 0.5), and the mean absolute error was 0.18 eV (20% of the mean size) in rev-vdW-DF2, 0.33 (37%) in r²SCAN+rVV10, 0.18 (21%) in optB88-vdW and 0.27 (30%) in RPBE. These are too few for a pass.", "A lower arrangement may exist. A fragment that is no step's reactant has seldom had such a start.", "Of 161 random states and tops on covered faces, a search twice as long from another seed found one lower by over 0.1 eV for 29 (18%), by 1.12 eV at most, and only a higher one for 25. It found one for 1 of the 2 that had none.", "In 14 random cases with no spin in the narrower cells, VASP's r²SCAN+rVV10 gave the saddles' heights over their two ends within 0.008 eV of this program's on average (1.0% of their mean size), and 0.04 eV at worst."], "search": "The learned potential PET-MAD relaxed 72 starts, and then 32 changes to the lowest. Some were set aside, as a spectator rose out of contact with the slab (12 starts); one of the slab's atoms left its site (1 start). Another learned potential relaxed the lowest again. DFT relaxed 4 of the proposed structures.", "reaction": "0.5 H2(g) → H*", "its_energy_eV": {"covered": {"rev-vdW-DF2": -0.29, "r²SCAN+rVV10": -0.37, "optB88-vdW": -0.26, "RPBE": -0.16, "range": "0.21 eV, 78% of their mean size (0.11 eV without RPBE)", "signs": "agree"}, "clean": {"rev-vdW-DF2": -0.52, "r²SCAN+rVV10": -0.62, "optB88-vdW": -0.54, "RPBE": -0.47}}, "rise_from_the_clean_face_eV": {"rev-vdW-DF2": 0.23, "r²SCAN+rVV10": 0.26, "optB88-vdW": 0.28, "RPBE": 0.31, "range": "0.08 eV, 30% of their mean size (0.05 eV without RPBE)", "signs": "agree"}, "in_rev-vdW-DF2": {"bonded": "H to 1 Mo", "bonded_on_the_clean_face": "H to 1 Si", "bonds_to_the_slab_Å": {"H1–Mo(s)": [1.75]}, "bader_charge_e": -0.32, "work_function_eV": {"the_layer_alone": 4.85, "with_it": 4.88}, "wavenumbers_cm-1": "411 562 1732", "to_the_nearest_spectators_Å": ["H1–H(l) 2.25", "H1–H(l) 2.85", "H1–H(l) 4.50"], "structure_Å": "H1 0.00 0.00 0.41; Mo(s) -0.14 -0.43 -1.28; H(l) 1.67 1.04 1.50; H(l) -1.93 -1.78 1.51; H(l) -2.86 -3.47 0.40"}, "notes": ["Some of the clean face's values are from a cell of another width."], "run_times": ["a search for a fragment's layers with the learned potential PET-MAD (151 atoms): 2,622 s on 16 vCPUs (AMD EPYC).", "anneals by molecular dynamics, and relaxations with a learned potential, and not DFT (124 atoms): 107 s on one shared H100.", "relaxations with a learned potential, and not DFT, 2 runs (124 to 125 atoms): 2 s each on one shared H100.", "rev-vdW-DF2 relaxation of a slab in our DFT code, 9 runs (124 to 125 atoms): 61 to 151 s each on 16 vCPUs (AMD EPYC, Intel Xeon).", "rev-vdW-DF2 single point on a slab in our DFT code, with a search for lower electronic states, 3 runs (124 to 125 atoms): 42 to 501 s each on 16 vCPUs (Intel Xeon).", "a search for a fragment's poses with the learned potential PET-MAD (113 atoms): 152 s on 16 vCPUs (Intel Xeon).", "a search for a fragment's poses among spectators with the learned potential PET-MAD (125 atoms): 355 s on 16 vCPUs (AMD EPYC).", "r²SCAN+rVV10 single point on a slab in our DFT code, with a search for lower electronic states, 2 runs (124 to 125 atoms): 89 to 94 s each on 16 vCPUs (AMD EPYC).", "optB88-vdW single point on a slab in our DFT code, with a search for lower electronic states, 2 runs (124 to 125 atoms): 35 to 62 s each on 16 vCPUs (AMD EPYC, Intel Xeon).", "RPBE single point on a slab in our DFT code, with a search for lower electronic states, 2 runs (124 to 125 atoms): 34 to 49 s each on 16 vCPUs (Intel Xeon).", "rev-vdW-DF2 force constants of an adsorbate by finite differences in our DFT code (125 atoms): 119 s on 16 vCPUs (AMD EPYC)."]}